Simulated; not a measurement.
{"property": "capture of carriers at a defect's level", "host": "rhombohedral LaAlO₃", "formula": "LaAlO3", "space_group": "R-3c", "defect": "Fe on a site of Al", "symbol": "Fe_Al", "level": "(+2/+1)", "series": ["Capture at the levels of Fe_Al in rhombohedral LaAlO₃", "Capture at the (+2/+1) level of Fe_Al in rhombohedral LaAlO₃, alone and with a neighbouring defect", "Capture at the (+2/+1) level of defects on a site of Al in rhombohedral LaAlO₃", "Capture at the (+2/+1) level of Fe on a cation's site, in several hosts"], "method": "Every value is calculated by DFT, and not measured, in our plane-wave PAW DFT code. Each is under its method's name: the screened hybrid HSE06; DD-r²SCAN, which is r²SCAN with a share of 1/ε∞ = 0.226 of unscreened exact exchange; the middle-range hybrid HISS; or plain r²SCAN, whose gap is too narrow. The cell has 160 sites, on r²SCAN's lattice, with one mean-value k-point and smooth cutoffs centred on 510 eV (HSE06 and HISS) and 540 eV (DD-r²SCAN and r²SCAN). Each charge's start came from a search of many sites, shapes and spins in r²SCAN and HSE06. HSE06 relaxed those starts. To find two states that a downhill path joins, one charge's structure is then given the other charge and relaxed. Each method relaxed both states at those spins, and followed each along the line through the minima, with closed shells kept unpolarised. Lower electronic states were searched for at both minima's structures, and not at the other points. The points take a looser SCF tolerance than the default, which moved a test's energy by under 0.2 meV. Where the carrier leaves its orbital on the defect, the difference of the two curves is extended as a straight line. Levels have Kumagai and Oba's correction (Phys. Rev. B 89, 195205), and count from that method's own band edges. The ions beyond the cell are added, as a second vibration that a point charge displaces, to the relaxation energies, Huang–Rhys factors, light, barriers and cross-sections. Cross-sections follow Alkauskas, Yan and Van de Walle (Phys. Rev. B 90, 075202), on each method's anharmonic curves. All take HSE06's electron–phonon coupling with the bands within 26 meV of the edge, uncorrected for the cell's charge, and a point charge's Sommerfeld factor at HSE06's harmonic mean mass. That analysis is by our own code. There is no spin–orbit coupling, dispersion term, vibrational entropy or narrowing of the gap by vibrations.", "lab_check": {"result": "This kind missed most of the marks that were set before it was compared with measurements. Only its levels passed. The figures are HSE06's, mostly for Si, Ge and GaN, and no gate oxide or silicon nitride was checked.", "levels": "Passed in HSE06 and DD-r²SCAN, and missed in the other two. 55 of 57 were found, and missed by 0.13 eV on average (10% of the gap), and by up to 0.67. DD-r²SCAN's missed by 0.13, HISS's by 0.18 and r²SCAN's by 0.28. Differences within a host missed by 0.14 eV, which is 90% of their mean size, though those over 0.2 eV had the right sign in 93% of pairs. The only three in oxides (Ga₂O₃ and ZnO) were all about 0.4 eV too shallow (34 to 71% of their depth). HSE06's gaps of GaN and AlN are 8% too narrow, and the other hybrids' 5 to 16% too wide. Oxides' gaps may be further off.", "relaxation_energies": "Missed. 20 were too large by 0.17 eV on average (53% of the measured mean), as an offset and not a factor, and the other hybrids' were larger still. In GaN about 0.07 eV of that comes from how the measured ones are defined. Changes within a host were good to 28%, and those over 0.1 eV had the right sign in 96% of pairs. Ten phonon energies were 37% too low, largely as they leave out the ions beyond the cell.", "light": "Missed. All 16 energies were too low, by 0.45 eV on average (17%; DD-r²SCAN's missed by 12% and HISS's by 11%) and by up to 1.3 in ZnO, though changes over 0.2 eV within a host all had the right sign. Ten widths in GaN were within 11% on average, but their order was unreliable.", "cross_sections": "Missed badly. 30 of 44 got a value. The 16 that release under three times their relaxation energy were off by a median factor of 10, and by up to 10⁵. The other 14 were off by a median factor of about 6,000, and by up to 10¹⁰ or more, nearly all too low, as were all 7 at attractive centres.", "barriers": "Missed. The cross-sections' own had a value for only 11, which missed by 0.02 eV on average, or as much as their size. Of the 16 classical barriers on the curves, 8 were under 0.1 eV, and the rest were 0.12 to 2.3 eV. So a high barrier or a small cross-section here doesn't show that the real capture is slow."}, "known_error": "A random sample, of 69 levels of 25 defects, was repeated in HSE06 in a cell about twice as large, at one k-point. In gaps over 2 eV the levels moved by 0.3% of the gap on average, the relaxation energies by 1.5% of their mean and the barriers by 5% of theirs. In narrower gaps those were 1.3%, 7% and 27%, the last mostly in a few cases. Cross-sections typically moved under twofold, but at worst by over 10⁵ (in Ge). By the later, fuller set of those repeats, about one in nine distances between the minima, and one in seven Huang–Rhys factors, moved by 10% or more. Searching 26 crossings in all coordinates changed their barriers by about 20% of their mean, and lowered 5 by over 0.1 eV. In a small cell, VASP's HSE06 repeated 172 sums of the two relaxation energies to 0.3% of their mean in the wider gaps, and to 0.5% in the narrower. In one more it ended in another electronic state, and was 55% higher. A barrier that rests on an extended curve is rough. Searching 47 defects again, with three times the random moves, found a state that was over 0.1 eV lower at 5 of their 154 stable charges (3%), all in oxides.", "definitions": "Q is the mass-weighted distance along the straight line from the higher charge's minimum (x = 0) to the lower's (x = 1). A charge's relaxation energy is its energy at the other's structure above its own minimum. Its phonon energy is from the cell's curvature along Q about that minimum, and its Huang–Rhys factor counts the phonons in its relaxation. A barrier on the curves is the least classical energy at which the two states meet, with the carrier at its band's edge. Tunnelling or a crossing off the line can make a real activation energy far lower, and a repulsive centre's field adds to it. Marcus's is (released − λ)²/4λ, for the mean relaxation energy λ, where the two are within twofold. A capture is inverted if it releases more than the final charge's relaxation energy. Light's energies are vertical ones, between the level and that band's edge. They're given where they lie in the gap and both charges keep the carrier on the defect, and don't show that it glows. A width is at half height, for a Gaussian. It takes one vibration along the line for all those in the cell, and so is narrower than they would give wherever soft and stiff ones both take part. A cross-section is for direct capture by many phonons alone, into one final structure, and is the coefficient over √(3kT/m), with the density-of-states mass. It leaves out capture through excited or hydrogen-like states, other vibrations, Auger capture and light, so a real one can be far larger. The carrier is taken to be in its band, though many oxides trap holes by themselves. A host's atom between the sites, with an empty site beside it, has sometimes just swung aside by about 1 Å, with its bonds whole. A small v is a vacancy.", "notes_with_values_in_HSE06_unless_they_name_another_method": ["Some of these results are doubtful; see the notes after them."], "band_gap_eV": {"HSE06": 5.47, "DD-r²SCAN": 6.24, "HISS": 6.16, "r²SCAN": 4.39}, "level_above_valence_band_eV": {"HSE06": 0.87, "DD-r²SCAN": 1.29, "HISS": 0.9, "r²SCAN": 0.71}, "distance_between_the_minima_u½Å": {"HSE06": 1.66, "DD-r²SCAN": 1.48, "HISS": 1.52, "r²SCAN": 1.31}, "longest_move_of_an_atom_Å": {"HSE06": 0.07, "DD-r²SCAN": 0.06, "HISS": 0.06, "r²SCAN": 0.05}, "part_of_each_relaxation_energy_from_ions_beyond_the_cell_eV": 0.33, "states": [{"charge": 2, "net_spin_μB": 3, "structure_in_HSE06": "One Fe lies on a 6-fold site of Al, with 6 O at 1.84 Å.", "relaxation_energy_eV": {"HSE06": 0.72, "DD-r²SCAN": 0.73, "HISS": 0.78, "r²SCAN": 0.63}, "phonon_energy_meV": {"HSE06": 35, "DD-r²SCAN": 40, "HISS": 41, "r²SCAN": 39}, "Huang_Rhys_factor": {"HSE06": 15.0, "DD-r²SCAN": 14.0, "HISS": 15.0, "r²SCAN": 12.0}}, {"charge": 1, "net_spin_μB": 2, "structure_in_HSE06": "One Fe lies on a 6-fold site of Al, with 6 O at 1.84 to 1.89 Å.", "relaxation_energy_eV": {"HSE06": 0.76, "DD-r²SCAN": 0.77, "HISS": 0.82, "r²SCAN": 0.67}, "phonon_energy_meV": {"HSE06": 37, "DD-r²SCAN": 42, "HISS": 43, "r²SCAN": 41}, "Huang_Rhys_factor": {"HSE06": 16.0, "DD-r²SCAN": 15.0, "HISS": 16.0, "r²SCAN": 13.0}}], "electron_capture": {"reaction": "Fe_Al(+2) + e⁻ → Fe_Al(+1)", "centre": "attractive", "energy_released_eV": {"HSE06": 4.59, "DD-r²SCAN": 4.96, "HISS": 5.26, "r²SCAN": 3.68}, "barrier_rests_on_an_extended_curve_in": "HSE06, DD-r²SCAN, HISS and r²SCAN", "barrier_on_the_curves_eV": {"HSE06": "over 2.5", "DD-r²SCAN": "over 2.5", "HISS": "over 2.5", "r²SCAN": "over 2.5"}, "Marcus's_barrier_eV": {"HSE06": "over 2.5", "DD-r²SCAN": "over 2.5", "HISS": "over 2.5", "r²SCAN": "over 2.5"}, "emitted_light_eV": {"HSE06": 3.84, "DD-r²SCAN": 4.19, "HISS": 4.44, "r²SCAN": 3.01}, "its_width_at_0_K_eV": {"HSE06": 0.47, "DD-r²SCAN": 0.49, "HISS": 0.5, "r²SCAN": 0.47}, "absorbed_light_that_frees_the_carrier_eV": {"HSE06": 5.31, "DD-r²SCAN": 5.69, "HISS": 6.03, "r²SCAN": 4.31}, "doubts_on_the_cross_section": "In HSE06 the capture releases over three times its relaxation energy, where one vibration gives far too little, and other routes usually take over. The coupling along the line is very weak, as it is where symmetry forbids it, so other vibrations, or a band just past the edge, may carry the capture. The coupling is that of one of several orbitals of nearly the same energy, so the carrier's own may differ. An attractive centre often captures much faster through its hydrogen-like states.", "direct_multiphonon_cross_section_at_300_K_cm²": {"HSE06": "under 1e-24", "DD-r²SCAN": "under 1e-24", "HISS": "under 1e-24", "r²SCAN": "under 1e-24"}, "in_HSE06": {"coupling_eV_per_u½Å": 0.0038, "coupling_taken_at": "Fe_Al(+2)", "Sommerfeld_factor_at_300_K": 9.0}}, "hole_capture": {"reaction": "Fe_Al(+1) + h⁺ → Fe_Al(+2)", "centre": "repulsive", "energy_released_eV": {"HSE06": 0.87, "DD-r²SCAN": 1.29, "HISS": 0.9, "r²SCAN": 0.71}, "barrier_on_the_curves_eV": {"HSE06": 0.01, "HISS": 0.01, "r²SCAN": 0.0}, "Marcus's_barrier_eV": {"HSE06": 0.01, "DD-r²SCAN": 0.1, "HISS": 0.0, "r²SCAN": 0.0}, "emitted_light_eV": {"HSE06": 0.16, "DD-r²SCAN": 0.56, "HISS": 0.13, "r²SCAN": 0.08}, "absorbed_light_that_frees_the_carrier_eV": {"HSE06": 1.63, "DD-r²SCAN": 2.05, "HISS": 1.72, "r²SCAN": 1.38}, "doubts_on_the_cross_section": "The coupling is that of one of several orbitals of nearly the same energy, so the carrier's own may differ.", "direct_multiphonon_cross_section_at_300_K_cm²": {"HSE06": 7.3e-18, "DD-r²SCAN": 5.5e-19, "HISS": 6.3e-18, "r²SCAN": 5.5e-18}, "its_range_among_the_hybrids_in_decades": 1.1, "in_HSE06": {"coupling_eV_per_u½Å": 0.0048, "coupling_taken_at": "Fe_Al(+2)", "Sommerfeld_factor_at_300_K": 0.03, "coefficient_at_300_K_cm³_per_s": 5.2e-11, "cross_section_cm²": {"150 K": 2.7e-18, "450 K": 1.1e-17}, "its_activation_energy_near_300_K_eV": 0.03}}, "agreement_between_methods": {"the_level_lies": {"in the gap's lower half": "HSE06, DD-r²SCAN, HISS and r²SCAN"}, "the_lower_barrier_on_the_curves_is": {"the hole's": "HSE06, DD-r²SCAN, HISS and r²SCAN"}, "the_electron's_capture_is": {"inverted": "HSE06, DD-r²SCAN, HISS and r²SCAN"}, "the_hole's_capture_is": {"inverted": "HSE06, DD-r²SCAN, HISS and r²SCAN"}, "range_of_λ_among_the_hybrids_as_percent_of_its_mean": 8}, "atoms_in_HSE06": {"orbital_that_takes_the_carrier": "By Löwdin's projections at x = 0.5 and one k-point, which can make like atoms differ, it has 77% on Fe1 (mostly d), and 0% on the half of the atoms that is furthest from the defect.", "bonds_and_near_distances_that_change_most_Å_from_+2_to_+1": ["Al3–O4 2.035 → 1.956", "Al1–O3 2.035 → 1.956", "Al4–O1 2.034 → 1.957", "Al2–O2 2.034 → 1.957", "La2–O4 2.753 → 2.676", "La1–O3 2.752 → 2.676"], "columns": "atom | place at x = 0, in Å from the defect's middle | move to x = 1, in Å | moments at x = 0 and 1, in μB | Bader charges likewise", "nearest_atoms": ["Fe1 | 0.00 0.00 0.00 | 0.00 0.00 0.00 | 2.72 1.87 | 2.04 1.88", "O1 | -0.22 -1.49 -1.05 | -0.01 -0.03 -0.05 | 0.04 -0.01 | -1.29 -1.38", "O2 | 0.22 1.49 1.05 | 0.01 0.03 0.05 | 0.04 -0.01 | -1.29 -1.38", "O3 | 1.17 -0.93 1.06 | 0.06 -0.04 -0.01 | 0.04 -0.01 | -1.29 -1.38", "O4 | -1.17 0.93 -1.06 | -0.06 0.04 0.01 | 0.04 -0.01 | -1.29 -1.38", "O5 | -1.41 -0.55 1.05 | 0.02 -0.03 0.01 | 0.04 0.06 | -1.29 -1.34", "O6 | 1.41 0.55 -1.05 | -0.02 0.03 -0.01 | 0.04 0.06 | -1.29 -1.35", "La1 | 2.73 -1.59 -1.11 | -0.03 0.01 0.01 | 0.01 0.01 | 2.21 2.20", "La2 | -2.73 1.59 1.11 | 0.03 -0.01 -0.01 | 0.01 0.01 | 2.21 2.20", "Al1 | 2.73 -1.57 2.21 | -0.02 0.01 -0.01 | 0.00 0.00 | 2.59 2.59", "Al2 | -0.01 3.14 2.22 | 0.00 -0.02 -0.01 | 0.00 0.00 | 2.59 2.59", "Al3 | -2.73 1.57 -2.22 | 0.02 -0.01 0.01 | 0.00 0.00 | 2.59 2.59", "Al4 | 0.01 -3.14 -2.22 | 0.00 0.02 0.01 | 0.00 0.00 | 2.59 2.59"]}, "curves_in_HSE06": {"columns": "x | Q in u½Å | the cell's energy in eV above its own minimum, of Fe_Al(+2) | of Fe_Al(+1). Brackets mark a point that the curve leaves out, as one charge's electrons are changing their state there or before it, and a dash one that wasn't obtained.", "points": ["-2.51 | -4.17 | 2.606 | –", "-1.85 | -3.07 | 1.404 | –", "-1.22 | -2.02 | 0.603 | –", "-0.59 | -0.98 | 0.142 | (1.036)", "0.00 | 0.00 | 0.000 | 0.429", "0.25 | 0.42 | 0.024 | 0.246", "0.50 | 0.83 | 0.098 | 0.111", "0.75 | 1.25 | 0.220 | 0.028", "1.00 | 1.66 | 0.389 | 0.000", "1.56 | 2.60 | 0.919 | 0.142", "2.15 | 3.58 | 1.414 | 0.604", "2.75 | 4.56 | 2.043 | 1.405", "3.36 | 5.59 | 3.060 | 2.601"]}, "host_crystal": {"primitive_cell_Å": ["-2.6844 1.5498 4.3704", "-2.6844 -1.5498 -4.3704", "0.0000 -3.0997 4.3704"], "supercell_matrix": [[-1, 1, -1], [-1, 1, 3], [3, 1, -1]], "nearest_image_Å": 13.1, "means_over_directions_in_r²SCAN": {"optical_permittivity": 4.42, "static_permittivity": 27.1, "mean_longitudinal_optical_phonon_meV": 78}, "masses_of_one_band_and_valley_in_HSE06": {"electron": {"density_of_states": 0.57, "harmonic_mean": 0.56}, "hole": {"density_of_states": 2.6, "harmonic_mean": 1.6}}}, "notes_on_the_results": {"notes_with_values_in_HSE06_unless_they_name_another_method": ["In the search for starts Fe_Al(+1) had another spin within 0.1 eV, so its spin is undecided.", "At its own structure Fe_Al(+1) has a lower electronic state than the one whose values are given: by 0.03 eV in DD-r²SCAN (net spin 4 μB)."]}, "run_times": ["HSE06 relaxation and search for lower electronic states in our DFT code, 3 runs (160 atoms): 30 to 79 s each on one H100.", "HSE06 in our DFT code: both charges' relaxations, the points of both curves, and the searches for lower electronic states (160 atoms): 364 s on one H100.", "HSE06 relaxation of the perfect supercell, and band edges in the primitive cell, in our DFT code (160 atoms): 13 s on one H100.", "HSE06 electron–phonon couplings with the band edges in our DFT code (160 atoms): 205 s on one H100.", "DD-r²SCAN in our DFT code: both charges' relaxations, the points of both curves, and the searches for lower electronic states (160 atoms): 441 s on one H100.", "DD-r²SCAN relaxation of the perfect supercell, and band edges in the primitive cell, in our DFT code (160 atoms): 14 s on one H100.", "HISS in our DFT code: both charges' relaxations, the points of both curves, and the searches for lower electronic states (160 atoms): 377 s on one H100.", "HISS relaxation of the perfect supercell, and band edges in the primitive cell, in our DFT code (160 atoms): 25 s on one H100.", "r²SCAN in our DFT code: both charges' relaxations, the points of both curves, and the searches for lower electronic states (160 atoms): 2,056 s on 32 vCPUs (AMD EPYC 9755).", "r²SCAN relaxation of the perfect supercell, and band edges in the primitive cell, in our DFT code (160 atoms): 40 s on 32 vCPUs (Intel Xeon)."]}